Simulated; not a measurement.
{"formula": "AlSbO4", "space_group": "Cmmm", "property": "Seebeck coefficient against doping and temperature", "of": {"carriers": "holes"}, "method": {"name": "Boltzmann equation at a constant relaxation time, on HSE06's bands with spin–orbit coupling, as our own script fitted them to its levels and r²SCAN's", "program": "The DFT code and BoltzTraP2 26.3.1", "known_error": "In our only tests with gaps over 1 eV in r²SCAN, on three oxides and TiCoSb, whose gaps reach 2.2 eV, it fell short of all 14 measured coefficients, typically by a third."}, "notes": ["BoltzTraP2 interpolated the bands from 165 k-points that symmetry leaves distinct, and misses further points near the edges by about 1 meV.", "Each mass is that of one parabolic band with as many holes and the same conductivity or Seebeck coefficient.", "The values without an axis are for grains of all orientations side by side.", "While one sign of carrier conducts, the coefficient depends on how the relaxation time changes with energy, and not on its length. The second set of values has scattering in proportion to the density of states, which in doped crystals missed measurements by more, nearly always falling short, and sometimes had the wrong sign.", "The highest power factor is sought among the dopings of 10¹⁷ to 10²¹ per cm³ that give the coefficient the carriers' own sign, and leave the Fermi level within 0.5 eV of the gap.", "Doping only moves the Fermi level in the static crystal's bands, which is crude at 10²¹ per cm³. Phonon drag and polarons are left out, and whether the crystal can be so doped or so heated isn't calculated.", "The remaining notes are on the crystal's structure and ground state.", "The gap in r²SCAN is typically 20 to 30% too narrow, by our tests."], "values": {"net_doping_per_cm3": [1e+18, 1e+19, 1e+20, 1e+21], "seebeck_coefficient_microvolt_per_K": {"300 K": [528, 332, 152, 43], "600 K": [623, 425, 234, 85], "900 K": [682, 484, 290, 126]}, "seebeck_coefficient_with_scattering_by_density_of_states_microvolt_per_K": {"300 K": [474, 279, 108, 16], "600 K": [565, 367, 178, 36], "900 K": [617, 419, 225, 60]}, "seebeck_coefficient_by_axis_microvolt_per_K": {"a": {"300 K": [528, 332, 152, 43], "600 K": [622, 425, 233, 82], "900 K": [679, 481, 286, 118]}, "b": {"300 K": [528, 332, 151, 42], "600 K": [622, 424, 233, 82], "900 K": [679, 481, 287, 120]}, "c": {"300 K": [528, 332, 152, 46], "600 K": [625, 428, 237, 94], "900 K": [691, 493, 299, 141]}}, "conductivity_over_relaxation_time_1e18_per_ohm_m_s": {"300 K": [0.021, 0.21, 2.0, 17], "600 K": [0.019, 0.19, 1.9, 16], "900 K": [0.017, 0.17, 1.7, 15]}, "conductivity_over_relaxation_time_by_axis_1e18_per_ohm_m_s": {"a": {"300 K": [0.027, 0.27, 2.6, 21], "600 K": [0.025, 0.25, 2.4, 20], "900 K": [0.023, 0.23, 2.2, 19]}, "b": {"300 K": [0.019, 0.19, 1.8, 15], "600 K": [0.017, 0.17, 1.7, 14], "900 K": [0.015, 0.15, 1.5, 13]}, "c": {"300 K": [0.017, 0.17, 1.6, 13], "600 K": [0.015, 0.15, 1.5, 13], "900 K": [0.014, 0.14, 1.4, 13]}}, "fermi_level_below_the_valence_band_top_eV": {"300 K": [-0.09, -0.03, 0.05, 0.24], "600 K": [-0.25, -0.13, 0.01, 0.22], "900 K": [-0.42, -0.24, -0.06, 0.2]}, "conductivity_mass_in_electron_masses": {"300 K": [1.3, 1.4, 1.4, 1.7], "600 K": [1.5, 1.5, 1.5, 1.8], "900 K": [1.6, 1.6, 1.6, 1.9]}, "seebeck_mass_in_electron_masses": {"300 K": [1.3, 1.3, 1.3, 1.5], "600 K": [1.4, 1.4, 1.4, 1.5], "900 K": [1.4, 1.4, 1.5, 1.6]}, "highest_power_factor_over_relaxation_time_1e10_W_per_m_K2_s": {"300 K": 4.7, "600 K": 13, "900 K": 23}, "doping_at_that_power_factor_per_cm3": {"300 K": 1e+20, "600 K": 4e+20, "900 K": 9e+20}, "seebeck_coefficient_at_that_power_factor_microvolt_per_K": {"300 K": 136, "600 K": 135, "900 K": 130}, "gap_of_these_bands_eV": 3.82}, "structure": {"cell": {"a": 6.287, "b": 6.453, "c": 3.016}, "sites": [["Al", "2a", 0, 0, 0], ["Sb", "2c", 0.5, 0, 0.5], ["O", "4h", 0.1895, 0, 0.5], ["O", "4i", 0, 0.2984, 0]], "relaxed_in": "r²SCAN", "starting_structure": "a calculated one from the Materials Project"}, "ground_state": {"method": "r²SCAN", "program": "dft", "energy_above_hull_meV_per_atom": 8, "magnetic_order": "none"}, "notes_on_the_results": {"notes": ["The bands are r²SCAN's, corrected by a fit to HSE06's own levels at 72 k-points. Near the edges the fit misses a point that is left out of it by about 2 meV, on average.", "The bands have a gap of 3.82 eV, against a gap of 2.71 eV in r²SCAN with spin–orbit coupling.", "Within 0.3 eV of their top, the valence bands have maxima at Γ (one valley).", "The remaining notes are on the crystal's structure and ground state.", "The crystal lies 8 meV per atom above another structure of this formula, one from OQMD in space group I4_1md."]}, "run_times": {"this_property": ["r²SCAN+SOC single point with band energies (6 atoms, 144 k-points, bands at 105 k-points): 11 s on 16 vCPUs (Intel Xeon).", "r²SCAN+SOC single point with band energies, 3 runs (6 atoms, 144 k-points): from 10 s (bands at 24 k-points) to 13 s (bands at 55 k-points) on 4 vCPUs (AMD EPYC), summing to 34 s.", "Gaussian-process model of a hybrid's correction to the bands, 3 runs: 1 to 2 s each on 4 vCPUs (AMD EPYC), summing to 4 s.", "HSE06+SOC single point with band energies, 2 runs (6 atoms, 90 k-points, light settings): 13 s (bands at 28 k-points) and 16 s (bands at 20 k-points) on 16 vCPUs.", "BoltzTraP2, band interpolation and Boltzmann transport (6 atoms, 4 bands, 165 irreducible k-points): 8 s on 4 vCPUs (AMD EPYC).", "BoltzTraP2, band interpolation and search for valleys (6 atoms, 4 bands, 165 irreducible k-points): 4 s on 4 vCPUs (AMD EPYC).", "Together these used 14 vCPU-minutes."]}}